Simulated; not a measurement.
{"title": "On amorphous HfF₄, one Hf atom takes 2 Cl in exchange for the surface's halide", "sort": "ligand exchange", "process": "A model of a step in thermal atomic layer etching. Materials and reagents are varied systematically, so this pair needn't be a known or workable etch.", "surface": "amorphous HfF₄. The reacting atom is one of the top Hf atoms, chosen for its low coordination. It starts with 6 F as neighbours, of which 2 F are terminal.", "notation": "Each energy is that of its equation's right side less the left, so it's negative where energy is released. What isn't in square brackets is a gas.", "series": [{"series": "On fluorides and fluorinated surfaces, a metal atom takes 2 Cl in exchange for the surface's halide", "what_changes": "the surface", "here": "amorphous HfF₄"}, {"series": "On surfaces of HfF₄, a metal atom takes 2 Cl in exchange for the surface's halide", "what_changes": "the face or the site", "here": "amorphous HfF₄"}, {"series": "On amorphous HfF₄, one Hf atom takes 2 of an anionic ligand in exchange for the surface's halide", "what_changes": "the ligand", "here": "Cl"}, {"series": "On amorphous HfF₄, one Hf atom takes one Cl after another", "what_changes": "their number", "here": 2}], "method": {"slab": "The slab is the lowest of 16 melts that were quenched within about 25 ps by the learned potential PET-MAD with D3(BJ). Both its sides were relaxed in r²SCAN+rVV10 before its lowest atoms were held. For this record DFT relaxed all but the 41 held atoms of the slab's 105 (Hf₂₁F₈₄), in a periodic cell of 11.80 by 11.80 Å at 90° (1.39 nm²) that is 30 Å high.", "dft": "Plane-wave PAW DFT in our DFT code, with a cutoff of 570 eV (around which the plane waves fade out), the Γ point alone, Gaussian smearing of 0.02 eV and a dipole correction. Each gas is one molecule in a box, at the same cutoff. Structures were converged on r²SCAN+rVV10's own forces, to 0.03 eV/Å unless a doubt says otherwise, by our optimiser, in which a learned potential only chooses the next point. Each energy is then a single point with a search for lower electronic states, magnetic ones included. The values in HSE06-D3(BJ), rev-vdW-DF2, RPBE and ωB97M-V are such single points on r²SCAN+rVV10's structures, and not those methods' own minima or saddles. RPBE has no dispersion term, so can put a state that dispersion binds, as it does a large adsorbed molecule, far too high.", "search": "Each changed surface was searched with the potential PET-MAD-S 1.6, learned from r²SCAN without spin, with D3(BJ) added, in 144 to 480 relaxations from random starts, short hot dynamics, ligands placed anew and hops of anions. Only forms in which every ligand is whole and bonded to the reacting atom, and no other metal atom has moved by over 1.6 Å, were counted. Those counts include a deeper search, from new starts and with more moves of anions, for the surface with 2 Cl on its Hf atom and 2 F fewer and the surface without its Hf atom and 4 F. Molecules' shapes and spins were searched with the learned potential OrbMol-v2. DFT relaxed the lowest one or few of each, and its own lowest is given. A lower form may exist."}, "known_errors": ["This sort missed our check against the temperatures at which chlorosilanes and TiCl₄ begin to etch fluoride powders, which tests only an order. Over 17 cases, the energy of an atom's whole removal from one flat face in r²SCAN+rVV10 put 28 of 38 like pairs (74%) in the measured order, where the mark was 75% and chance gives 50%. Those cases rest on seven slabs, and no other ligand or sort of surface was tested.", "A search with twice the effort and another seed led DFT to a form of one of the changed surfaces over 0.1 eV lower in 11 of 46 repeated cases (by up to 1.33 eV). Those repeats were made without any deeper search. On halides, slabs with 1.5 to 2.1 times the atoms changed 12 cases' energies by 0.076 eV on average (2.1% of their mean size), and by at most 0.22. VASP, on the same structures and where it found the same total moments, changed 26 cases' energies by 0.035 eV on average (1.3% of their mean size), and by at most 0.18. A finer k-mesh changed 24 cases' energies by 0.007 eV on average (0.2% of their mean size), and by at most 0.08.", "With two or more ligands on the atom, one search alone can miss a far lower form. ", "Molecules and crystals passed our check of the changes between like cases, against measured or tabulated enthalpies, which include the vibrations that these energies lack. r²SCAN+rVV10's mean errors, with their shares of the enthalpies' mean size, were 0.17 eV (5%) for 19 sublimations of halides, 0.10 eV (9%) for 13 gaseous dimers and adducts, 0.31 eV (33%) for 9 gas reactions that each exchange two to four F for Cl (half of it from InF₃ alone) and 0.33 eV (35%) for 4 reactions that form gaseous acetylacetonates. In the first two groups its values mostly lie above the enthalpies. On r²SCAN+rVV10's structures the four shares were 4, 8, 50 and 52% in HSE06-D3(BJ); 11, 10, 39 and 46% in rev-vdW-DF2; 43, 42, 41 and 53% in RPBE; 4, 5, 35 and 24% in ωB97M-V.", "Energies are electronic ones, extrapolated to no smearing, with no zero-point, thermal or entropy terms and no spin–orbit coupling. They hold for this slab and coverage, and the slab's size wasn't varied for this case.", "These are differences between minima. No barrier was calculated, nor any decomposition of the ligands, and each gas is the one written molecule, though some would condense or form larger ones."], "doubts": ["An amorphous surface has many unlike sites, and this is one site of one small model."], "values": [{"quantity": "energy to take up the last ligand from its acid", "definition": "[the surface with 1 Cl on its Hf atom and 1 F fewer] + HCl → [the surface with 2 Cl on its Hf atom and 2 F fewer] + HF", "eV": {"r²SCAN+rVV10": 0.25, "HSE06-D3(BJ)": 0.15, "rev-vdW-DF2": 0.26, "RPBE": 0.41, "ωB97M-V": 0.23}, "agreement": "The 4 methods with dispersion agree on the sign, and span 0.11 eV, or 44% of r²SCAN+rVV10's value. RPBE, without dispersion, has the same sign as r²SCAN+rVV10."}, {"quantity": "energy for the atom to leave with its ligands", "definition": "[the surface with 2 Cl on its Hf atom and 2 F fewer] → [the surface without its Hf atom and 4 F] + HfF₂Cl₂", "eV": {"r²SCAN+rVV10": 2.93, "HSE06-D3(BJ)": 2.73, "rev-vdW-DF2": 2.17, "RPBE": 0.4, "ωB97M-V": 3.02}, "agreement": "The 4 methods with dispersion agree on the sign, and span 0.85 eV, or 29% of r²SCAN+rVV10's value. RPBE, without dispersion, has the same sign as r²SCAN+rVV10."}, {"quantity": "energy for the atom to leave as its plain halide", "definition": "[the starting surface] → [the surface without its Hf atom and 4 F] + HfF₄", "eV": {"r²SCAN+rVV10": 3.0, "HSE06-D3(BJ)": 2.72, "rev-vdW-DF2": 2.23, "ωB97M-V": 3.05}}, {"quantity": "energy of the whole removal from this site", "definition": "[the starting surface] + 2 HCl → [the surface without its Hf atom and 4 F] + HfF₂Cl₂ + 2 HF", "eV": {"r²SCAN+rVV10": 3.36, "HSE06-D3(BJ)": 2.97, "rev-vdW-DF2": 2.65, "RPBE": 1.14, "ωB97M-V": 3.42}, "agreement": "The 4 methods with dispersion agree on the sign, and span 0.77 eV, or 23% of r²SCAN+rVV10's value. RPBE, without dispersion, has the same sign as r²SCAN+rVV10."}, {"quantity": "energy to take up the last ligand from another reagent", "definition": "[the surface with 1 Cl on its Hf atom and 1 F fewer] + SiCl₄ → [the surface with 2 Cl on its Hf atom and 2 F fewer] + SiFCl₃", "eV": {"r²SCAN+rVV10": -0.29, "HSE06-D3(BJ)": -0.29, "RPBE": -0.05, "ωB97M-V": -0.3}}, {"quantity": "energy of the whole removal from this site by that reagent", "definition": "[the starting surface] + 2 SiCl₄ → [the surface without its Hf atom and 4 F] + HfF₂Cl₂ + 2 SiFCl₃", "eV": {"r²SCAN+rVV10": 2.28, "HSE06-D3(BJ)": 2.1, "rev-vdW-DF2": 1.69, "ωB97M-V": 2.37}}], "states": {"about": "All of these are r²SCAN+rVV10's, unless a key names another method. An atom's number is its place in the cell, and a bonded neighbour is any atom within about 1.3 times the sum of the covalent radii. A slab's gap and edges are those of the whole thin slab at its k-points, surface states and underside included, so they aren't the material's own. Where a molecule has no bound empty level, its LUMO is a state of its box. The dipole is the whole cell's, and is positive where its positive end is on top. Numbers differ from state to state. Positions are those of the reacting atom, its ligands and their bonded neighbours, or of the atoms around a vacancy, with the vacuum along +z.", "each": [{"state": "the starting surface", "formula": "Hf₂₁F₈₄", "bonded_neighbours_Å": {"Hf101": "F58 1.88, F29 1.88, F81 2.06, F43 2.08, F40 2.08, F64 2.14"}, "bonds_that_tie_it_to_the_surface_Å": {"Hf101": [2.06, 2.08, 2.08, 2.14]}, "bader_charges_e": {"Hf101": 2.89}, "gap_eV": {"r²SCAN+rVV10": 6.51, "HSE06-D3(BJ)": 8.09}, "band_edges_from_the_vacuum_eV": {"r²SCAN+rVV10": {"highest_filled": -10.42, "lowest_empty": -3.9}, "HSE06-D3(BJ)": {"highest_filled": -11.54, "lowest_empty": -3.45}}, "dipole_e_Å": 0.31, "positions_Å": "F29 11.54 6.23 16.30; F40 10.16 8.56 15.70; F43 10.86 7.35 13.63; F58 8.60 5.91 16.45; F64 8.46 6.97 13.86; F81 10.44 4.86 14.20; Hf101 9.96 6.53 15.32"}, {"state": "the surface with 1 Cl on its Hf atom and 1 F fewer", "formula": "Hf₂₁ClF₈₃", "other_starts_relaxed_by_dft_lie_higher_by_eV": [0.04, 0.25, 0.25], "bonded_neighbours_Å": {"Hf100": "F29 1.88, F80 2.06, F43 2.07, F40 2.08, F63 2.13, Cl105 2.31"}, "bonds_that_tie_it_to_the_surface_Å": {"Hf100": [2.06, 2.07, 2.08, 2.13]}, "ligands'_bonds_to_metal_atoms_Å": ["Cl: Cl105–Hf100 2.31"], "rise_from_its_starting_place_Å": 0.0, "bader_charges_e": {"Hf100": 2.8, "Cl105": -0.6}, "gap_eV": {"r²SCAN+rVV10": 5.26, "HSE06-D3(BJ)": 6.4}, "dipole_e_Å": 0.32}, {"state": "the surface with 2 Cl on its Hf atom and 2 F fewer", "formula": "Hf₂₁Cl₂F₈₂", "other_starts_relaxed_by_dft_lie_higher_by_eV": [0.0, 0.19, 0.19], "bonded_neighbours_Å": {"Hf99": "F29 2.05, F43 2.07, F40 2.08, F63 2.14, Cl105 2.31, Cl104 2.32"}, "bonds_that_tie_it_to_the_surface_Å": {"Hf99": [2.05, 2.07, 2.08, 2.14]}, "ligands'_bonds_to_metal_atoms_Å": ["Cl: Cl104–Hf99 2.32", "Cl: Cl105–Hf99 2.31"], "rise_from_its_starting_place_Å": 0.02, "bader_charges_e": {"Hf99": 2.71, "Cl104": -0.6, "Cl105": -0.59, "sum over the ligands": -1.18}, "gap_eV": {"r²SCAN+rVV10": 4.95, "HSE06-D3(BJ)": 6.04}, "band_edges_from_the_vacuum_eV": {"r²SCAN+rVV10": {"highest_filled": -8.84, "lowest_empty": -3.9}, "HSE06-D3(BJ)": {"highest_filled": -9.48, "lowest_empty": -3.44}}, "dipole_e_Å": 0.33, "positions_Å": "F29 10.41 4.88 14.18; F40 10.15 8.56 15.69; F43 10.88 7.35 13.67; F63 8.48 6.97 13.86; Hf99 9.97 6.52 15.33; Cl104 11.90 6.12 16.56; Cl105 8.31 5.76 16.74"}, {"state": "HCl", "formula": "HCl", "bonded_neighbours_Å": {"H1": "Cl2 1.28"}, "bader_charges_e": {"H1": 0.29, "Cl2": -0.29}}, {"state": "HF", "formula": "HF", "bonded_neighbours_Å": {"H1": "F2 0.92"}, "bader_charges_e": {"H1": 0.72, "F2": -0.72}}, {"state": "the surface without its Hf atom and 4 F", "formula": "Hf₂₀F₈₀", "other_starts_relaxed_by_dft_lie_higher_by_eV": [0.06, 0.06, 0.12, 0.28], "bonded_neighbours_Å": {"F39": "Hf86 2.06, Hf93 2.19", "F60": "Hf91 1.89", "Hf86": "F40 1.87, F39 2.06, F75 2.07, F38 2.09, F29 2.10, F41 2.11, F4 2.19", "Hf85": "F17 2.03, F23 2.03, F69 2.04, F49 2.05, F10 2.07, F77 2.08, F63 2.14", "Hf91": "F60 1.89, F30 1.95, F72 2.06, F28 2.10, F66 2.12, F59 2.15, F26 2.18", "F54": "Hf88 1.89", "F77": "Hf85 2.08, Hf99 2.17", "Hf88": "F34 1.89, F54 1.89, F79 2.11, F19 2.13, F64 2.19, F72 2.19, F8 2.30"}, "gap_eV": {"r²SCAN+rVV10": 6.17, "HSE06-D3(BJ)": 7.77}, "dipole_e_Å": 0.2, "positions_Å": "F39 10.83 -3.71 14.05; F54 17.35 -6.09 15.37; F60 8.37 -4.95 13.74; F77 12.93 -8.37 13.70; Hf85 11.38 -7.84 12.42; Hf86 11.46 -1.85 14.67; Hf88 15.67 -5.58 14.66; Hf91 7.07 -4.49 12.45"}, {"state": "HfF₂Cl₂", "formula": "HfCl₂F₂", "bonded_neighbours_Å": {"Hf1": "F3 1.87, F2 1.87, Cl5 2.31, Cl4 2.31"}, "bader_charges_e": {"Hf1": 2.6, "F2": -0.68, "F3": -0.68, "Cl4": -0.62, "Cl5": -0.62}, "homo_lumo_gap_eV": {"r²SCAN+rVV10": 6.49, "HSE06-D3(BJ)": 7.46}, "positions_Å": "Hf1 7.90 8.15 7.96; F2 6.96 9.29 6.81; F3 6.66 7.28 9.06; Cl4 9.34 9.41 9.27; Cl5 9.07 6.59 6.72"}, {"state": "HfF₄", "formula": "HfF₄", "bonded_neighbours_Å": {"Hf1": "F5 1.89, F2 1.89, F4 1.89, F3 1.89"}, "bader_charges_e": {"Hf1": 2.78, "F5": -0.69}}, {"state": "SiCl₄", "formula": "SiCl₄", "bonded_neighbours_Å": {"Si1": "Cl3 2.02, Cl2 2.02, Cl5 2.02, Cl4 2.02"}, "bader_charges_e": {"Si1": 3.03, "Cl5": -0.76}}, {"state": "SiFCl₃", "formula": "SiCl₃F", "bonded_neighbours_Å": {"Si1": "F2 1.57, Cl3 2.01, Cl4 2.01, Cl5 2.01"}, "bader_charges_e": {"Si1": 3.14, "F2": -0.86, "Cl5": -0.76}}]}, "run_times": ["r²SCAN+rVV10 relaxation in our DFT code, with the learned potential PET-MAD choosing the steps, 19 runs (100 to 105 atoms): 49 to 259 s each on 16 vCPUs (AMD EPYC, Intel Xeon).", "r²SCAN+rVV10 single point in our DFT code, with a search for lower electronic states, 19 runs (100 to 105 atoms): 89 to 973 s each on 16 vCPUs (AMD EPYC, Intel Xeon).", "search for low forms with the learned potential PET-MAD and D3(BJ), 7 runs (100 to 105 atoms): 1,196 to 3,853 s each on 16 vCPUs (AMD EPYC, Intel Xeon).", "search for low forms with the learned potential PET-MAD and D3(BJ) (105 atoms): 1,984 s on 32 vCPUs (AMD EPYC).", "rev-vdW-DF2 single point in our DFT code, with a search for lower electronic states, 5 runs (100 to 105 atoms): 46 to 147 s each on 16 vCPUs (AMD EPYC, AMD EPYC 9755).", "RPBE single point in our DFT code, with a search for lower electronic states, 5 runs (100 to 105 atoms): 32 to 141 s each on 16 vCPUs (AMD EPYC, Intel Xeon).", "HSE06-D3(BJ) single point in our DFT code, with a search for lower electronic states, 2 runs (105 atoms): 19 to 20 s each on one H200.", "ωB97M-V single point in our DFT code, with a search for lower electronic states, 2 runs (105 atoms): 43 to 47 s each on one H200.", "HSE06-D3(BJ) single point in our DFT code, with a search for lower electronic states, 3 runs (100 to 105 atoms): 699 to 1,128 s each on 16 vCPUs (Intel Xeon).", "ωB97M-V single point in our DFT code, with a search for lower electronic states, 3 runs (100 to 105 atoms): 1,859 to 3,282 s each on 16 vCPUs (AMD EPYC, Intel Xeon).", "search for a molecule's low forms with the learned potential OrbMol-v2, 6 runs (2 to 5 atoms): 9 to 19 s each on 8 vCPUs (AMD EPYC, Intel Xeon).", "r²SCAN+rVV10 relaxation of a molecule in our DFT code, with the learned potential OrbMol-v2 choosing the steps, 6 runs (2 to 5 atoms): 12 to 21 s each on 16 vCPUs (AMD EPYC).", "r²SCAN+rVV10 single point of a molecule in our DFT code, with a search for lower electronic states, 6 runs (2 to 5 atoms): 31 to 67 s each on 8 vCPUs (AMD EPYC).", "rev-vdW-DF2 single point of a molecule in our DFT code, with a search for lower electronic states, 6 runs (2 to 5 atoms): 18 to 26 s each on 8 vCPUs (AMD EPYC).", "RPBE single point of a molecule in our DFT code, with a search for lower electronic states, 6 runs (2 to 5 atoms): 9 to 17 s each on 8 vCPUs (AMD EPYC).", "HSE06-D3(BJ) single point of a molecule in our DFT code, with a search for lower electronic states, 4 runs (2 to 5 atoms): 17 to 28 s each on 8 vCPUs (AMD EPYC).", "ωB97M-V single point of a molecule in our DFT code, with a search for lower electronic states, 4 runs (2 to 5 atoms): 60 to 99 s each on 8 vCPUs (AMD EPYC).", "HSE06-D3(BJ) single point of a molecule in our DFT code, with a search for lower electronic states (5 atoms): 11 s on one H100.", "ωB97M-V single point of a molecule in our DFT code, with a search for lower electronic states (5 atoms): 23 s on one H200.", "HSE06-D3(BJ) single point of a molecule in our DFT code, with a search for lower electronic states (5 atoms): 11 s on one H200.", "ωB97M-V single point of a molecule in our DFT code, with a search for lower electronic states (5 atoms): 17 s on one H100."]}